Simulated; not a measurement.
{"formula": "Y3Cu4P4O2", "space_group": "I4/mmm", "property": "relaxed structure and formation energy", "method": {"name": "r²SCAN", "program": "dft", "known_error": "On compounds other than oxides and halides in our tests, it missed measured formation enthalpies by 0.06 eV per atom and volumes by 1.6% on average. Its competing phases and elements may have used any of our builds. Put on one zero, their energies agreed within 0.13 meV per atom in nine of ten, but about one magnetic run in fifty ended in another state."}, "notes": ["A learned potential took the relaxation's first steps, and DFT finished it. No distortion of lower symmetry was looked for, except any that an order of spins or orbitals brings, so the crystal may be unstable against one.", "The hull is built from a list of measured and predicted phases of these elements, in the same method. Most of those were relaxed by a learned potential and then loosely by DFT, which in a few left the potential's cell as it was.", "In our tests the cohesive energies of 22 transition metals missed by 0.4 eV per atom on average, and a compound carries its elements' errors in proportion.", "The states at the Fermi level are averaged over about 0.1 eV.", "A label such as Y1 counts that element's sites, in the structure's order.", "Our list of phases has no other structure of this formula, so none was compared."], "structure": {"cell": {"a": 3.872, "c": 26.388}, "sites": [["Y", "2a", 0, 0, 0], ["Y", "4e", 0, 0, 0.292], ["Cu", "8g", 0, 0.5, 0.095], ["P", "4e", 0, 0, 0.144], ["P", "4e", 0, 0, 0.4578], ["O", "4d", 0, 0.5, 0.25]], "relaxed_in": "r²SCAN", "before_relaxation": {"source": "a guess, made by putting other elements into another crystal's structure, and relaxing or resizing it with learned potentials", "space_group": "I4/mmm", "cell": {"a": 3.865, "c": 26.246}, "sites": [["Y", "2a", 0, 0, 0], ["Y", "4e", 0, 0, 0.2923], ["Cu", "8g", 0, 0.5, 0.0967], ["P", "4e", 0, 0, 0.146], ["P", "4e", 0, 0, 0.4567], ["O", "4d", 0, 0.5, 0.25]]}}, "values": {"formation_energy_eV_per_atom": -1.527, "energy_above_hull_meV_per_atom": 18, "cohesive_energy_eV_per_atom": 5.15, "band_gap_eV": 0.0, "states_at_fermi_level_per_eV_per_atom": 0.17, "unenhanced_sommerfeld_coefficient_mJ_per_K2_per_mol_of_atoms": 0.39, "density_g_per_cm3": 5.68, "volume_Å3_per_atom": 15.21, "magnetic_order": "none", "dimensions_of_bonding": 3, "is_polar": false, "nearest_neighbours_Å": {"P–P": 2.23, "Y–O": 2.23, "Cu–P": 2.33, "Y–P": 2.96}, "neighbours": {"Y1": "8 P at 2.96 Å and 8 Cu at 3.17 Å [2 more P at 3.80 Å]", "Y2": "4 O at 2.23 Å and 4 P at 3.22 Å", "Cu": "4 P (2 at 2.33 and 2 at 2.39 Å), 4 Cu at 2.74 Å and 2 Y at 3.17 Å [CuP₄ tetrahedron]", "P1": "4 Cu at 2.33 Å and 4 Y at 3.22 Å", "P2": "1 P at 2.23 Å, 4 Cu at 2.39 Å and 4 Y at 2.96 Å", "O": "4 Y at 2.23 Å"}, "shortest_distances_of_other_pairs_Å": {"Y–Y": 3.52}, "lowest_mixture_of_other_formulas": [{"formula": "YCu2P2", "space_group": "P-3m1", "share_of_atoms": 0.641, "formation_energy_eV_per_atom": -0.837, "structure_is_from": "Alexandria"}, {"formula": "Y2O3", "space_group": "Ia-3", "share_of_atoms": 0.256, "formation_energy_eV_per_atom": -3.871, "structure_is_from": "the Materials Project"}, {"formula": "Cu2P", "space_group": "Fm-3m", "share_of_atoms": 0.051, "formation_energy_eV_per_atom": -0.123, "structure_is_from": "Alexandria"}, {"formula": "CuP2", "space_group": "P2_1/c", "share_of_atoms": 0.051, "formation_energy_eV_per_atom": -0.169, "structure_is_from": "the Materials Project"}], "energy_above_that_mixture_meV_per_atom": 18}, "notes_on_the_results": {"notes": ["Through its 8 P, Y1 shares faces with 4 Y, edges with 4 Y and 8 Cu, and corners with 16 Cu. Through its 4 P and 4 O, Y2 shares faces with 4 Y, edges with 4 Y and 4 Cu, and corners with 4 Y and 8 Cu. Through its 4 P, Cu shares edges with 4 Y and 4 Cu, and corners with 8 Y and 4 Cu (Cu–P–Cu 108 to 112°).", "The formation energy is relative to hcp Y (ferromagnetic in r²SCAN, unlike the real metal; the moments lower that metal by about 40 meV per Y atom), fcc Cu, black P (measured enthalpies usually start from red P or else from white P, which lies higher) and O₂ molecules.", "The relaxed crystal is itself among the listed phases, one built by analogy with a form of Nd₃Cu₄P₄O₂.", "No lower state came from starting with parallel spins."]}, "run_times": {"relaxation_and_ground_state": ["The learned potential PET-MAD, first guess at the structure, which DFT may not use (13 atoms): 10 s on 4 vCPUs (AMD EPYC).", "r²SCAN single point, 5 runs (13 atoms): from 6 s (49 k-points, spin-polarised) to 21 s (484 k-points) on 4 vCPUs (AMD EPYC), summing to 69 s.", "r²SCAN relaxation (13 atoms, 200 k-points, 6 steps): 9 s on 16 vCPUs (AMD EPYC).", "r²SCAN single point with band energies (13 atoms, 200 k-points, bands at 119 k-points): 10 s on 16 vCPUs (AMD EPYC).", "Together these used 10 vCPU-minutes."]}}